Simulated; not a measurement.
{"formula": "Hf5Sb9", "space_group": "P4/n", "property": "Bader charges", "method": {"name": "r²SCAN, with Bader's analysis of the density", "program": "our DFT code", "known_error": "In our tests on over 100 crystals, our DFT code's and VASP's mean charges of an element differed by 0.01 e in the median, and by about 0.3 e at most, in perchlorates, where our DFT code's match a calculation with all the electrons."}, "notes": ["Sites are numbered by element in the order of the structure's list, and are given only where an element's atoms differ by 0.05 e or more.", "A Bader charge is not an oxidation state: in a salt it's usually smaller, and in an alloy it also counts how the atoms share the space.", "Our own script averages the atoms' charges, and gives any maximum of the density on a bond between two like atoms of a non-metal or metalloid to those atoms.", "Electrons between the atoms, as in an electride, count as an atom's unless the density has a maximum there.", "The values leave out spin–orbit coupling."], "values": {"mean_charges_e": {"Hf": 1.5, "Sb": -0.83}, "charges_of_unlike_sites_e": {"Sb1": -1.01, "Sb2": -0.65, "Sb3": -0.97}, "mean_basin_volumes_Å3": {"Hf": 15.7, "Sb": 28.8}}, "structure": {"origin_choice": 2, "cell": {"a": 8.816, "c": 8.701}, "sites": [["Hf", "2c", 0.25, 0.25, 0.244], ["Hf", "8g", 0.0429, 0.6447, 0.2337], ["Sb", "2c", 0.25, 0.25, 0.8913], ["Sb", "8g", 0.0203, 0.169, 0.4977], ["Sb", "8g", 0.0537, 0.6531, 0.8813]], "relaxed_in": "r²SCAN", "starting_structure": "a calculated one from the Materials Project"}, "ground_state": {"method": "r²SCAN", "program": "our DFT code", "energy_above_hull_meV_per_atom": 0, "magnetic_order": "none"}, "run_times": {"this_property": ["Our DFT code, r²SCAN single point with Bader charges (28 atoms, 128 k-points): 53 s on 16 vCPUs (AMD EPYC)."]}}